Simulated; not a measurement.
{"material": "amorphous Si₉₃Al₇ oxynitride with 72% N", "nominal_atomic_percent": {"Al": 2.86, "N": 42.55, "O": 16.55, "Si": 38.04}, "how_its_cells_were_made": "The learned potential PET-MAD-S 1.6 cooled 6 melts of about 99 atoms (starting temperature 3700 to 4300 K) at 80 to 95 K/ps, with its pressure corrected to DFT's, to 45% of their starting temperature, and then to 300 K in a few ps. VASP, in r²SCAN+rVV10 without spin, then relaxed each glass's atoms and volume at 0 K. Springs kept the hot anions from pairing. So fast a quench leaves more disorder than a real glass has, and the composition may really crystallise or unmix.", "cells": 6, "density": {"method": "The volume that VASP's r²SCAN+rVV10 gave after the learned potential's quench.", "known_error": "It was 4% from the measured density (root mean square) in 45 oxide glasses and dense films.", "g_per_cm3": 2.95}, "thermal_conductivity": {"method": "Calculated by the harmonic theory of Allen and Feldman, in r²SCAN+rVV10 without spin, by our plane-wave PAW DFT code. That relaxed each cell's atoms again at its volume, to 0.003 eV/Å, and found its force constants by perturbation theory, at 500 eV and Γ. They were interpolated to 4×4×4 wavevectors, with the long-ranged forces of the Born charges. A mode's diffusivity sums its couplings to the others by the heat flux, and we gave that sum's delta function a Gaussian's standard deviation of 1.8 to 1.9 meV, which is four spacings of the lower half of the modes. The modes have Bose–Einstein statistics, and the structure is frozen at every temperature. Anharmonicity, the long free paths of sound waves, any electrons' heat and a film's interfaces are left out.", "known_error": "It usually reads low, and it failed its check on films. For about 55 bulk oxide glasses at room temperature, it gave a median 0.8 of the measured value, and 0.65 to 1.1 for eight in ten. About a quarter of those were measured as diffusivities, which we multiplied by our own heat capacities. For 19 oxide and nitride films the median was 0.8 too, but that range was 0.5 to 1.6, and it predicted the changes between one laboratory's films no better than assuming none. In–Zn and In–Ga–Zn oxides read 0.45 to 0.75, and no oxide of Hf or Zr could be checked. Other temperatures are nearly unchecked, and the cold values can be much lower still, as Si₃N₄'s was at 100 K.", "numerical_tests": "In tests on three to fourteen oxide cells each, other k-points, a higher cutoff or HSE06 moved the value at 300 K by under 2%. Twice the atoms moved Al₂O₃'s by 2%, and SiO₂'s by −1 ± 8%. VASP's force constants, with our own sum, agreed within 3% in two cells.", "cautions": ["Some of these results are doubtful; see the notes after them."], "at_300_k_w_per_m_k": 1.35, "its_standard_error_over_the_cells": 0.02, "by_cell_at_300_k_w_per_m_k": {"1": 1.32, "2": 1.29, "3": 1.37, "4": 1.29, "5": 1.37, "6": 1.45}, "thermal_diffusivity_at_300_k_mm2_per_s": 0.655, "by_temperature_w_per_m_k": {"100 K": 0.493, "150 K": 0.798, "200 K": 1.04, "250 K": 1.21, "300 K": 1.35, "400 K": 1.53, "500 K": 1.65, "600 K": 1.72}, "notes_on_the_results": {"cautions": ["In every cell, halving or doubling the Gaussian changes the value at 100 K by 11 to 17%."]}}, "minimum_thermal_conductivity": {"method": "Cahill and Pohl's formula, for comparison, with the speeds of sound from Voigt's averages of VASP's r²SCAN+rVV10 elastic constants. For those a learned potential proposed how the ions follow a strain.", "known_error": "For about 75 oxides and nitrides, the value at 300 K was a median 1.0 times the measured one, and 0.7 to 1.6 for eight in ten. Such cells' Young's moduli average about a fifth under the measured ones, so the speeds are probably a tenth low.", "longitudinal_and_transverse_speeds_km_per_s": [9.32, 5.38], "at_300_k_w_per_m_k": 1.5, "at_high_temperature_w_per_m_k": 2.2}, "thermodynamics": {"method": "Our harmonic sums over the same r²SCAN+rVV10 modes of our DFT code, at constant volume.", "known_error": "They weren't checked against measurements. They leave out anharmonicity, expansion, the glass transition and the configurational entropy.", "heat_capacity_j_per_g_k": {"100 K": 0.177, "150 K": 0.329, "200 K": 0.47, "250 K": 0.594, "300 K": 0.698, "400 K": 0.856, "500 K": 0.961, "600 K": 1.03}, "vibrational_entropy_at_300_k_j_per_k_and_mole_of_atoms": 10.7, "zero_point_energy_mev_per_atom": 109.0}, "vibrations": {"method": "Our sums over the same harmonic r²SCAN+rVV10 modes and Allen–Feldman diffusivities of our DFT code, with the cells pooled. A participation ratio is 1 where all atoms share a mode's energy equally.", "known_error": "They weren't checked against measurements. In four cells of various glasses, VASP's wavenumbers agreed within about 5 cm⁻¹ (root mean square). So small a cell describes the lowest band poorly, and overstates a localised mode's participation ratio.", "columns": ["per cent of the modes", "their mean diffusivity in mm²/s", "per cent of the conductivity at 300 K", "their mean participation ratio at Γ", "per cent of the infrared intensity at Γ, by the Born charges of every cell"], "by_wavenumber_per_cm": {"0 to 100": [1.2, 2.267, 7.1, 0.14, 0.1], "100 to 200": [8.0, 0.96, 20.0, 0.46, 0.6], "200 to 300": [11.9, 0.797, 22.9, 0.47, 1.3], "300 to 400": [13.3, 0.696, 19.9, 0.49, 3.2], "400 to 500": [11.9, 0.568, 12.8, 0.47, 6.7], "500 to 600": [8.2, 0.506, 6.5, 0.44, 6.1], "600 to 700": [8.8, 0.42, 4.8, 0.4, 7.4], "700 to 800": [8.8, 0.25, 2.3, 0.3, 13.7], "800 to 900": [8.5, 0.224, 1.5, 0.25, 22.4], "900 to 1000": [7.1, 0.228, 1.0, 0.19, 17.7], "1000 to 1100": [6.5, 0.26, 0.8, 0.19, 13.2], "1100 to 1200": [4.5, 0.244, 0.4, 0.11, 5.7], "1200 to 1300": [1.0, 0.075, 0.0, 0.04, 1.2], "1300 to 1400": [0.2, 0.058, 0.0, 0.02, 0.6]}}, "dielectric_response": {"method": "Perturbation theory in r²SCAN+rVV10 by our DFT code, on a shifted 2×2×2 mesh, with the ions' part from the harmonic modes at Γ. One soft mode can dominate that part in a cell, so these are medians over every cell.", "known_error": "These weren't themselves checked against measurements. In 356 oxide cells both constants were a median 2% above those of a method in VASP, whose static constant erred by about 25% against measured oxides. That one was 1.6 to 1.8 times too high for five of nine films with much La or Zr, and only 0.4 to 0.6 of the four highest measured constants, those of Nb₂O₅, SrTa₂O₆, LaLuO₃ and a bismuth borate.", "electronic_dielectric_constant": 3.61, "static_dielectric_constant": 8.13, "mean_born_charges_e": {"Al": 2.76, "N": -2.34, "O": -1.99, "Si": 3.28}}, "run_times": ["r²SCAN+rVV10 relaxation, perturbation theory with a field and Allen–Feldman sums in our DFT code, 6 runs (98 to 100 atoms): 223 to 399 s each on 16 vCPUs (AMD EPYC)."]}